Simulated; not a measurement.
{"formula": "YPd3AuB", "space_group": "P6/mmm", "property": "Bader charges", "method": {"name": "r²SCAN, with Bader's analysis of the density", "program": "our DFT code", "known_error": "In our tests on over 100 crystals, our DFT code's and VASP's mean charges of an element differed by 0.01 e in the median, and by about 0.3 e at most, in perchlorates, where our DFT code's match a calculation with all the electrons."}, "notes": ["A Bader charge is not an oxidation state: in a salt it's usually smaller, and in an alloy it also counts how the atoms share the space.", "Our own script averages the atoms' charges, and gives any maximum of the density on a bond between two like atoms of a non-metal or metalloid to those atoms.", "Electrons between the atoms, as in an electride, count as an atom's unless the density has a maximum there.", "The values leave out spin–orbit coupling."], "structure": {"cell": {"a": 5.452, "c": 7.6}, "sites": [["Y", "1a", 0, 0, 0], ["Y", "1b", 0, 0, 0.5], ["Pd", "6i", 0.5, 0, 0.3073], ["Au", "2c", "1/3", "2/3", 0], ["B", "2d", "1/3", "2/3", 0.5]], "relaxed_in": "r²SCAN", "starting_structure": "a calculated one, made by putting other elements into a structure from the Materials Project or the Crystallography Open Database and relaxing it with the learned potential PET-OMat"}, "values": {"mean_charges_e": {"Y": 1.84, "Pd": -0.43, "Au": -0.68, "B": 0.13}, "mean_basin_volumes_Å3": {"Y": 16.0, "Pd": 17.7, "Au": 21.9, "B": 7.1}}, "ground_state": {"method": "r²SCAN", "program": "our DFT code", "energy_above_hull_meV_per_atom": 16, "magnetic_order": "none"}, "run_times": {"this_property": ["Our DFT code, r²SCAN single point with Bader charges (12 atoms, 567 k-points): 45 s on 4 vCPUs (Intel Xeon)."]}}